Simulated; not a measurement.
{"property": "binding energies and charge levels of a defect pair", "host": "monoclinic ZrO₂", "formula": "ZrO2", "space_group": "P2_1/c", "defect": "Mg on a site of Zr next to Sr on a site of Zr", "symbol": "Mg_Zr–Sr_Zr", "method": "The defects' values and the gaps are calculated by DFT, and not measured. The main ones are the hybrid HSE06's, with PBE0's and r²SCAN's beside them where those were obtained. The program is the DFT code, a plane-wave PAW code, at 420 eV, with one mean-value k-point in each supercell. In every functional the cell is held at r²SCAN's lattice, and the host's sites and the distances between them are r²SCAN's. At each charge r²SCAN relaxed many starts in the small cell (sites, bonds made or broken, spins and random moves), and the best of those in the main cell. HSE06 then relaxed the best few at the charges that might be stable, with further starts where a carrier might settle on one atom. PBE0, whose gap is wider, relaxed HSE06's lowest states again. Charged cells have Kumagai and Oba's correction (Phys. Rev. B 89, 195205), by our own code, with the static permittivity. Band edges are the perfect crystal's in the same functional, a hybrid's from a coarse mesh plus r²SCAN's change to a fine one, and they aren't shifted to the measured gap. As a check of the size, r²SCAN's lowest structures were relaxed again in the large cell. There is no spin–orbit coupling, dispersion term or vibrational energy. Each run's spin is collinear and fixed. Open shells with no net spin were tried only on dangling bonds in a covalent crystal, or where some moments had turned over by themselves. Holes on separate anions were mostly tried only with parallel spins, so their net spin is undecided.", "known_error": "Against 60 measured levels of pairs, most of them in Si and none a deep one in an oxide, this method's HSE06 missed by 0.09 eV on average and by at most 0.42, so close levels or spins may be in the wrong order, and 14 of the 60 came out metastable or at or beyond a band's edge. Against 18 measured binding energies HSE06 missed by 0.21 eV on average and by at most 0.74, nearly always binding too strongly. Other functionals' values weren't checked against measurements. Levels in wide-gap oxides and nitrides are probably less sure, since they move with the share of exact exchange. The large cell moved about 95% of r²SCAN's levels and bindings by 0.09 eV or less, though it tends to move a layered host's further. Searching 61 defects again, with three times the random moves, found a lower state in HSE06 for 5 of them, by 0.2 to 0.5 eV, and at 7 of 183 stable charges.", "definitions": "The two parts are nearest neighbours of their kinds of site, and an interstitial lies beside its partner or on an atom beside it. A binding energy is the separate parts' energy less the pair's, so it's positive where they attract. At a fixed charge the parts share it in the cheapest way that their counted states allow, which may leave a hole (h⁺) or an electron (e⁻) to the crystal. At a given Fermi level each has its own stable charge, and electrons come and go at that level. A neutral defect is the lowest of its neutral state and its charged ones with their carriers given to the crystal, at the band's edge or self-trapped. Each charge has the lowest sites, shape and spin that were found for it, so a level may join states on unlike sites. Levels are thermodynamic. Stable charges, structures and unlabelled values are HSE06's. A level at or just beyond an edge is of a localised state, and may lie inside the real gap, above all where HSE06's is too narrow. Another functional's values are for the same charges, from its own valence band, and may lie outside its own gap. They're left out where no such state was obtained in it, or its lowest isn't counted. A state isn't counted if a carrier has over 30% of its weight spread on the far half of the atoms, so shallow, hydrogen-like levels are missing, and such a donor or acceptor shows as charged across the gap. Nor is one in which the host breaks down at an extreme charge, by joining its anions with more holes than the parts bring or by further atoms leaving their sites, though most that have a milder charge's shape do count, as do most pairs with v_O at +2. Such states weren't searched in full. A state's energy is its cell's less the perfect cell's, with its electrons exchanged at the valence band's top and no reservoir for its atoms. Its nearest atoms are in Å from its middle. An atom's moment is the spin in its share of the cell, which can be a neighbour's dangling bond's. A small v is a vacancy.", "notes_with_values_in_HSE06_unless_they_name_another_method": ["Some of these results are doubtful; see the notes after them."], "band_gap_eV": {"HSE06": 5.21, "PBE0": 5.97, "r2SCAN": 4.16}, "binding_energies": {"at_fixed_charge": [{"reaction": "Mg_Zr(0) + Sr_Zr(0) → Mg_Zr–Sr_Zr(0)", "binding_eV": {"HSE06": 0.92, "PBE0": 0.92, "r2SCAN": 0.95, "r2SCAN_in_the_large_cell": 0.9}}, {"reaction": "Mg_Zr(0) + Sr_Zr(-2) → Mg_Zr–Sr_Zr(-2)", "binding_eV": {"HSE06": 1.22, "PBE0": 1.22, "r2SCAN": 1.25, "r2SCAN_in_the_large_cell": 1.23}}, {"reaction": "Mg_Zr(-2) + Sr_Zr(-2) → Mg_Zr–Sr_Zr(-4)", "binding_eV": {"HSE06": -0.52, "PBE0": -0.51, "r2SCAN": -0.5, "r2SCAN_in_the_large_cell": -0.53}}], "by_fermi_level_in_HSE06": [{"fermi_level": "the host's own trapped hole's", "reaction": "Mg_Zr(+2) + Sr_Zr(+2) + 4 e⁻ → Mg_Zr–Sr_Zr(0)", "doubt": "Undecided, since in HSE06 it would move by -1.1 eV with the rearranged states that aren't counted.", "binding_eV": {"HSE06": 0.03}}, {"fermi_level": "mid-gap", "reaction": "Mg_Zr(-2) + Sr_Zr(-2) → Mg_Zr–Sr_Zr(-4)", "binding_eV": {"HSE06": -0.52}}, {"fermi_level": "the conduction band's bottom", "reaction": "Mg_Zr(-2) + Sr_Zr(-2) → Mg_Zr–Sr_Zr(-4)", "binding_eV": {"HSE06": -0.52}}], "between_neutral_defects_in_HSE06": {"binding_eV": {"HSE06": 0.92}, "with_their_carriers_in_the_crystal": []}, "further_apart_in_r2SCAN": {"charge": -4, "about": "Some pairings beyond nearest neighbours, on the nearest pair's kinds of site, each relaxed once at its spin, with no search. A negative energy means that it's bound more strongly.", "pairings": [{"sites_apart_Å": 4.56, "energy_above_the_nearest_pair_eV": {"r2SCAN": -0.06}}]}}, "stable_charges_in_HSE06": [0, -2, -4], "charge_transition_levels": [{"transition": "(0/-2)", "above_valence_band_eV": {"HSE06": 1.13, "PBE0": 1.51, "r2SCAN": 0.37, "r2SCAN_in_the_large_cell": 0.37}, "below_conduction_band_in_HSE06_eV": 4.08}, {"transition": "(-2/-4)", "above_valence_band_eV": {"HSE06": 2.23, "PBE0": 2.61, "r2SCAN": 1.44, "r2SCAN_in_the_large_cell": 1.45}, "below_conduction_band_in_HSE06_eV": 2.98}], "levels_of_metastable_charges_between": [{"transition": "(0/-1)", "above_valence_band_eV": {"HSE06": 1.16, "PBE0": 1.54, "r2SCAN": 0.29, "r2SCAN_in_the_large_cell": 0.26}, "below_conduction_band_in_HSE06_eV": 4.05}, {"transition": "(-1/-2)", "above_valence_band_eV": {"HSE06": 1.1, "PBE0": 1.49, "r2SCAN": 0.44, "r2SCAN_in_the_large_cell": 0.47}, "below_conduction_band_in_HSE06_eV": 4.11}, {"transition": "(-2/-3)", "above_valence_band_eV": {"HSE06": 2.34, "r2SCAN": 1.41}, "below_conduction_band_in_HSE06_eV": 2.86}, {"transition": "(-3/-4)", "above_valence_band_eV": {"HSE06": 2.11, "r2SCAN": 1.47}, "below_conduction_band_in_HSE06_eV": 3.09}], "parts_alone": {"Mg_Zr": {"stable_charges_in_HSE06": [2, 1, 0, -2], "charge_transition_levels": [{"transition": "(+2/+1)", "above_valence_band_eV": {"HSE06": 0.23, "PBE0": 0.61}, "below_conduction_band_in_HSE06_eV": 4.98}, {"transition": "(+1/0)", "above_valence_band_eV": {"HSE06": 0.66, "PBE0": 1.04}, "below_conduction_band_in_HSE06_eV": 4.55}, {"transition": "(0/-2)", "above_valence_band_eV": {"HSE06": 1.36, "PBE0": 1.74, "r2SCAN": 0.57, "r2SCAN_in_the_large_cell": 0.57}, "below_conduction_band_in_HSE06_eV": 3.85}], "levels_of_metastable_charges_between": [{"transition": "(0/-1)", "above_valence_band_eV": {"HSE06": 1.71, "PBE0": 2.09, "r2SCAN": 0.77, "r2SCAN_in_the_large_cell": 0.79}, "below_conduction_band_in_HSE06_eV": 3.5}, {"transition": "(-1/-2)", "above_valence_band_eV": {"HSE06": 1.0, "PBE0": 1.39, "r2SCAN": 0.36, "r2SCAN_in_the_large_cell": 0.35}, "below_conduction_band_in_HSE06_eV": 4.2}]}, "Sr_Zr": {"stable_charges_in_HSE06": [2, 0, -2], "charge_transition_levels": [{"transition": "(+2/0)", "above_valence_band_eV": {"HSE06": 0.35, "PBE0": 0.72}, "below_conduction_band_in_HSE06_eV": 4.86}, {"transition": "(0/-2)", "above_valence_band_eV": {"HSE06": 1.28, "PBE0": 1.67, "r2SCAN": 0.52, "r2SCAN_in_the_large_cell": 0.53}, "below_conduction_band_in_HSE06_eV": 3.93}], "levels_of_metastable_charges_between": [{"transition": "(+2/+1)", "above_valence_band_eV": {"HSE06": 0.53, "PBE0": 0.91}, "below_conduction_band_in_HSE06_eV": 4.68}, {"transition": "(+1/0)", "above_valence_band_eV": {"HSE06": 0.17, "PBE0": 0.54, "r2SCAN": -0.39, "r2SCAN_in_the_large_cell": -0.35}, "below_conduction_band_in_HSE06_eV": 5.03}, {"transition": "(0/-1)", "above_valence_band_eV": {"HSE06": 1.52, "PBE0": 1.9, "r2SCAN": 0.61, "r2SCAN_in_the_large_cell": 0.63}, "below_conduction_band_in_HSE06_eV": 3.69}, {"transition": "(-1/-2)", "above_valence_band_eV": {"HSE06": 1.05, "PBE0": 1.43, "r2SCAN": 0.42, "r2SCAN_in_the_large_cell": 0.43}, "below_conduction_band_in_HSE06_eV": 4.16}]}}, "states": [{"method": "HSE06", "charge": 0, "stable_for_fermi_levels_eV": [0.0, 1.13], "net_spin_μB": 0, "structure": "One O lies between the sites, with 2 O at 1.42 Å, 2 Zr at 2.45 to 2.58 Å and 1 Mg at 2.47 Å. One Mg lies 0.50 Å from a 7-fold site of Zr, with 7 O at 2.00 to 2.47 Å. One Sr lies on a 7-fold site of Zr, with 6 O at 2.26 to 2.45 Å. A 3-fold site of O is empty, 2.87 Å from the O, 2.46 Å from the Mg and 2.06 Å from the Sr.", "energy_eV": {"HSE06": 2915.217}, "of_which_Kumagai_Oba_correction_eV": 0, "nearest_atoms": ["O -0.22 -2.22 0.57", "Mg -1.78 -0.46 -0.22", "Sr 1.57 2.13 -0.51", "O -0.38 -1.05 1.36", "O 0.00 -1.75 -0.76", "O -2.05 0.96 -1.59", "O -2.91 -1.72 0.93", "O -2.44 1.04 1.07", "O -2.46 -1.66 -1.80", "O -0.41 3.16 -0.90", "O 2.44 3.71 1.00", "O 0.73 1.28 -2.56", "Zr 1.42 -0.13 2.24", "O 2.77 0.93 1.21", "O 2.85 3.72 -1.83", "Zr 1.73 -3.19 -0.55", "O 3.31 0.84 -1.65", "Zr -1.84 -2.79 2.50", "O 0.44 -4.68 0.13", "O 2.32 -1.64 0.87", "O 0.03 1.30 2.65", "O -0.03 -3.77 2.75"], "next_state_found": {"method": "HSE06", "higher_by_eV": {"HSE06": 0.12}, "net_spin_μB": 0, "structure": "One O lies between the sites, with 1 O at 1.45 Å, 1 Mg at 2.11 Å, 1 Zr at 2.29 Å and 1 Sr at 2.46 Å. One O lies between the sites, with 1 O at 1.44 Å, 2 Zr at 2.33 to 2.41 Å and 1 Sr at 2.43 Å. One Mg lies 0.32 Å from a 7-fold site of Zr, with 7 O at 2.05 to 2.44 Å. One Sr lies on a 7-fold site of Zr, with 7 O at 2.28 to 2.54 Å. A 3-fold site of O is empty, 2.83 Å from the O, 1.50 Å from the O and 4.79 Å from the Mg. A 3-fold site of O is empty, 1.52 Å from the O, 3.03 Å from the O and 2.35 Å from the Mg. The two empty sites are 2.85 Å apart."}}, {"method": "HSE06", "charge": -1, "stable_for_fermi_levels_eV": null, "net_spin_μB": 1, "structure": "One O lies between the sites, with 1 O at 1.31 Å, 1 Mg at 2.35 Å, 1 Sr at 2.66 Å and 1 Zr at 2.66 Å. One Sr lies on a 7-fold site of Zr, with 7 O at 2.28 to 2.66 Å. One Mg lies 0.33 Å from a 7-fold site of Zr, with 7 O at 2.05 to 2.35 Å. A 3-fold site of O is empty, 1.66 Å from the O, 1.87 Å from the Sr and 2.34 Å from the Mg. Its largest moments, in μB, are 0.55 on O and 0.38 on O.", "energy_eV": {"HSE06": 2916.377}, "of_which_Kumagai_Oba_correction_eV": 0.189}, {"method": "HSE06", "charge": -2, "stable_for_fermi_levels_eV": [1.13, 2.23], "net_spin_μB": 0, "structure": "One O lies between the sites, with 1 O at 1.45 Å, 1 Mg at 2.01 Å, 2 Zr at 2.14 to 2.81 Å and 1 Sr at 2.80 Å. One Mg lies 0.41 Å from a 7-fold site of Zr, with 6 O at 1.98 to 2.36 Å. One Sr lies 0.40 Å from a 7-fold site of Zr, with 7 O at 2.28 to 2.80 Å. A 3-fold site of O is empty, 1.12 Å from the O, 2.40 Å from the Mg and 1.70 Å from the Sr.", "energy_eV": {"HSE06": 2917.476}, "of_which_Kumagai_Oba_correction_eV": 0.539, "nearest_atoms": ["O 0.85 -0.04 0.55", "Mg 0.99 1.52 -0.70", "Sr -1.64 -1.16 -0.11", "O 2.11 -0.01 1.27", "O -0.84 2.29 -0.75", "O 2.14 2.83 -1.71", "O 0.11 0.40 -2.24", "Zr 0.56 -1.07 2.41", "O 1.72 2.68 0.98", "O -0.67 -3.10 -0.81", "O -2.76 0.23 -1.59", "O 2.65 0.06 -1.50", "O -1.08 -2.09 2.04", "O -3.13 0.28 1.23", "O -3.10 -2.51 -1.77", "O -3.54 -2.57 1.04", "O 1.66 -2.59 0.98", "Zr 3.19 -1.44 -0.10", "O -0.65 0.52 2.91"], "next_state_found": {"method": "HSE06", "higher_by_eV": {"HSE06": 0.5}, "net_spin_μB": 0, "structure": "One O lies between the sites, with 1 O at 1.45 Å, 2 Zr at 2.32 to 2.35 Å and 1 Sr at 2.59 Å. One Mg lies on a 7-fold site of Zr, with 6 O at 1.99 to 2.28 Å. One Sr lies on a 7-fold site of Zr, with 8 O at 2.30 to 3.08 Å. A 3-fold site of O is empty, 1.51 Å from the O, 2.41 Å from the Mg and 1.81 Å from the Sr."}}, {"method": "HSE06", "charge": -3, "stable_for_fermi_levels_eV": null, "net_spin_μB": 1, "structure": "One Mg lies on a 7-fold site of Zr, with 6 O at 2.00 to 2.30 Å. One Sr lies 0.30 Å from a 7-fold site of Zr, with 7 O at 2.29 to 2.57 Å. Those two atoms are 3.81 Å apart. Its largest moments, in μB, are 0.61 on O and 0.37 on O.", "energy_eV": {"HSE06": 2919.819}, "of_which_Kumagai_Oba_correction_eV": 1.075}, {"method": "HSE06", "charge": -4, "stable_for_fermi_levels_eV": [2.23, 5.21], "net_spin_μB": 0, "structure": "One Mg lies on a 7-fold site of Zr, with 6 O at 2.04 to 2.30 Å. One Sr lies on a 7-fold site of Zr, with 7 O at 2.28 to 2.48 Å. Those two atoms are 3.99 Å apart.", "energy_eV": {"HSE06": 2921.932}, "of_which_Kumagai_Oba_correction_eV": 1.781, "nearest_atoms": ["Mg 0.19 -1.44 -1.37", "Sr -0.19 1.44 1.37", "O -1.52 -0.36 -1.62", "O 1.11 -0.22 0.07", "O -0.92 -3.01 -0.52", "O -0.55 -2.19 -3.24", "O 1.84 -2.62 -2.27", "O -2.18 0.40 0.98", "O 1.40 0.12 -2.55", "O -1.41 3.25 2.15", "O 0.62 -0.10 2.93", "O -1.03 2.29 -0.73", "O 1.52 2.76 0.25", "O 1.04 2.68 3.13", "O 1.52 -2.73 0.53"], "next_state_found": {"method": "HSE06", "higher_by_eV": {"HSE06": 0.1}, "net_spin_μB": 0, "structure": "One Mg lies on a 7-fold site of Zr, with 7 O at 2.05 to 2.42 Å. One Sr lies on a 7-fold site of Zr, with 7 O at 2.28 to 2.47 Å. Those two atoms are 3.86 Å apart."}}], "search": {"charges_tried": [-6, -5, -4, -3, -2, -1, 0, 1, 2], "r2SCAN_relaxations_in_the_small_cell": 571, "r2SCAN_relaxations_in_the_main_cell": 58, "HSE06_relaxations": 53}, "host_crystal": {"lattice": "relaxed in r²SCAN", "primitive_cell_Å": ["5.1540 0.0000 -0.0098", "0.0000 5.2256 0.0000", "-0.8618 0.0000 5.2606"], "atoms_Å": ["Zr 0.9036 0.2201 1.5249", "Zr 3.3885 5.0055 3.7259", "Zr 3.8195 2.8328 1.0956", "Zr 0.4727 2.3927 4.1552", "O -0.1904 3.8812 2.7459", "O 4.4826 1.3444 2.5049", "O 4.0516 1.2684 5.1352", "O 0.2405 3.9572 0.1156", "O 1.6574 0.8734 3.4432", "O 2.6348 4.3522 1.8076", "O 2.2039 3.4861 4.4379", "O 2.0883 1.7394 0.8129"], "static_permittivity_in_r2SCAN_xx_yy_zz": [22.5, 21.0, 16.8], "supercells": {"small": {"atoms": 72, "nearest_image_Å": 9.6}, "main": {"atoms": 144, "nearest_image_Å": 12.5, "matrix": [[-1, -2, -1], [1, -2, 1], [-2, 1, 1]], "k_point": [0.23, -0.23, 0.208]}, "large": {"atoms": 288, "nearest_image_Å": 16}}}, "notes_on_the_results": {"notes_with_values_in_HSE06_unless_they_name_another_method": ["Mg_Zr–Sr_Zr(0) has more of the host's atoms off their sites than at -4, so its further carriers may be held by the rearranged host as much as by the defect.", "Mg_Zr–Sr_Zr(-2) has more of the host's atoms off their sites than at -4, so its further carriers may be held by the rearranged host as much as by the defect.", "Mg_Zr–Sr_Zr(+1) has a state in which atoms of the host have joined or left their sites to take the further holes, which isn't counted. It would lie under the less positive charges for a Fermi level below 0.95 eV.", "Mg_Zr(+2) has more bonds between the host's anions than at -2, so its further holes may be held by the rearranged host as much as by the defect.", "Mg_Zr(+1) has more bonds between the host's anions than at -2, so its further holes may be held by the rearranged host as much as by the defect.", "Mg_Zr(+1) has a state in which atoms of the host have joined or left their sites to take the further holes, which isn't counted. It would lie under the less positive charges for a Fermi level below 0.91 eV. The state that is given lies 0.25 eV above it.", "Mg_Zr(+2) has a state in which atoms of the host have joined or left their sites to take the further holes, which isn't counted. It would lie under the less positive charges for a Fermi level below 0.95 eV. The state that is given lies 1.01 eV above it.", "Sr_Zr(+2) has more bonds between the host's anions than at -2, so its further holes may be held by the rearranged host as much as by the defect.", "Sr_Zr(0) has more of the host's atoms off their sites than at -2, so its further carriers may be held by the rearranged host as much as by the defect.", "Sr_Zr(+1) has a state in which atoms of the host have joined or left their sites to take the further holes, which isn't counted. It would lie under the less positive charges for a Fermi level below 0.81 eV.", "Sr_Zr(+2) has a state in which atoms of the host have joined or left their sites to take the further holes, which isn't counted. It would lie under the less positive charges for a Fermi level below 0.77 eV. The state that is given lies 0.84 eV above it.", "In HSE06 the host traps a hole by itself, 0.17 eV from the band's edge, so a further one that a defect holds no more than 0.05 eV deeper isn't counted."]}, "run_times": ["search of many r²SCAN relaxations, four at a time, in the small cell, 13 runs (72 atoms): 542 to 2,200 s each on 16 vCPUs (AMD EPYC).", "r²SCAN relaxation, in the main cell, 60 runs: 39 to 643 s each on 8 vCPUs (AMD EPYC, Intel Xeon).", "HSE06 band edges, in the primitive cell (12 atoms): 15 s on 32 vCPUs (AMD EPYC).", "r²SCAN band edges, in the primitive cell, 2 runs (12 atoms): 4 to 33 s each on 32 vCPUs (AMD EPYC).", "HSE06 relaxation, in the main cell, 54 runs: 6 to 35 s each on one H100.", "r²SCAN relaxation, in the large cell, 6 runs: 4 to 12 s each on one H100.", "PBE0 relaxation, in the main cell, 6 runs: 5 to 15 s each on one H100.", "PBE0 band edges, in the primitive cell (12 atoms): 13 s on 32 vCPUs (AMD EPYC)."]}